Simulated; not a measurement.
{"formula": "Hf3MnRu2", "space_group": "P4/mmm", "property": "magnetic ground state among collinear orders", "method": {"name": "r²SCAN", "program": "dft", "known_error": "On metals of V to Ni other than oxides and halides in our tests, it told rightly whether a magnet has a net moment or is an antiferromagnet in 82 of 96, made strong magnets' net moments 14% too large on average, and gave moments to 13 of 22 that have no magnetic order. Its competing phases and elements may have used any of our builds. Put on one zero, their energies agreed within 0.13 meV per atom in nine of ten, but about one magnetic run in fifty ended in another state."}, "notes": ["The moments are spins alone, and a site's is that within a sphere whose radius is about 0.4 of its atom's shortest bond.", "A label such as Hf2 counts that element's sites, in the structure's order.", "The values with spin–orbit coupling rest on a further run, with no atom moved and the spins started along c. All the others leave it out.", "Plain r²SCAN's moments in the antiferromagnetic metals that we tested were about right where the measured ones are large, but 1 to 2 μB too high where those are about 2 μB or less. Plain r²SCAN also gives moments, small or large, to many metals that have no magnetic order."], "caution": "Some of these results are doubtful; see the notes after them.", "values": {"magnetic_order": "antiferromagnetic", "kind_of_order_is_decided_in_this_method": true, "net_moment_μB_per_formula_unit": 0.0, "site_moments_μB": {"Hf2": [0.29, -0.29], "Mn": [2.7, -2.7], "Ru": [0.03, -0.03]}, "with_spin_orbit": {"sizes_of_spin_moments_μB": {"Hf": {"from": 0.0, "to": 0.28}, "Mn": 2.75}}, "without_it_on_the_same_k_points": {"sizes_of_spin_moments_μB": {"Hf": {"from": 0.0, "to": 0.29}, "Mn": 2.72}}, "list_of_orders": [{"order": "the ground state's order (spins opposed in none of the Mn–Mn pairs at 3.22 Å and all at 9.75 Å)", "energy_meV_per_magnetic_atom": -36}, {"order": "parallel spins", "energy_meV_per_magnetic_atom": 0}, {"order": "spins opposed in half of the Mn–Mn pairs at 3.22 Å and all at 9.75 Å (2.0 μB on Mn)", "energy_meV_per_magnetic_atom": 128}]}, "structure": {"cell": {"a": 3.222, "c": 9.752}, "sites": [["Hf", "1a", 0, 0, 0], ["Hf", "2g", 0, 0, 0.331], ["Mn", "1d", 0.5, 0.5, 0.5], ["Ru", "2h", 0.5, 0.5, 0.1651]], "relaxed_in": "r²SCAN", "starting_structure": "a calculated one from the Alexandria database"}, "ground_state": {"method": "r²SCAN", "program": "dft", "energy_above_hull_meV_per_atom": 49}, "notes_on_the_results": {"notes": ["By their coarse meshes of k-points, the list's energies can be several meV off.", "Spins are parallel out to 9.67 Å, and opposed in all of the Mn–Mn pairs at 9.75 Å and in none at 10.19 Å. The spins form alternating (001) layers, 9.8 Å apart.", "This is the lowest state found from 18 collinear starts. The list's distances and energies, per Mn, are from rougher runs with fewer k-points, on one structure close to the final one. With the two compared states relaxed and with the full k-points, this state lies 28 meV per Mn below parallel spins."]}}